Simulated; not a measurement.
{"formula": "Y3Ir2Ge3", "space_group": "Cmcm", "property": "optical response and colour of a metal", "method": {"name": "r²SCAN", "program": "dft", "known_error": "In our tests on 21 metals, its reflectance near 633 nm missed the measured one by 4 percentage points in the median, but by 19 to 28 in copper, TiN and AuAl₂, and in an earlier test by 38 in VN."}, "notes": ["The spectrum is that of independent particles, without local fields or spin–orbit coupling. The free electrons' damping isn't calculated, but taken as 0.1 eV. The transitions between bands are smeared by 0.1 eV, and their lifetimes, which would smooth peaks and dips, are left out.", "A reflectance is a flat surface's at normal incidence, and the colour is that of its mirror reflection in daylight. They and ε are means over polarisations. The film is free-standing and has that mean ε, and the sunlight is AM1.5G. The sphere is far smaller than the wavelength, and a value for a range is a mean over photon energy. The dip is the lowest clear local minimum from 390 to 750 nm, and its place is only rough.", "The lowest plasmon is taken as the first energy at which ε₁ rises through zero with an ε₂ under 2, or under 5 if that zero is sharp. The strongest peak of energy loss can lie far higher. Over 8 eV ε₁ often grazes zero, so the plasmon can be many eV wide, and another zero could have counted. Its energy hasn't been tested against measurement."], "values": {"unscreened_plasma_energy_of_free_electrons_eV": 3.02, "least_unscreened_plasma_energy_over_polarisations_eV": 2.36, "polarisation_of_plasmon_and_onset": "along a", "lowest_plasmon_eV": 16.63, "interband_onset_eV": null, "reflectance_percent": {"450 nm": 44, "550 nm": 40, "633 nm": 45, "650 nm": 46}, "permittivity_at_633_nm": {"ε1": 2.3, "ε2": 14}, "dip_in_reflectance": {"wavelength_nm": 560, "reflectance_percent": 40}, "interband_ε2": {"0.5 eV": 39, "0.75 eV": 35, "1 eV": 21, "1.25 eV": 20, "1.5 eV": 18, "2 eV": 13, "3 eV": 13, "5 eV": 9.0}, "colour_CIELAB": {"L*": 70, "a*": 4, "b*": -3, "C*": 5}, "sunlight_absorbed_by_an_opaque_piece_percent": 51, "daylight_through_a_10_nm_film_percent": 34, "width_of_hyperbolic_range_eV": 0.0, "absorption_of_a_small_sphere_in_water_um2_per_um3": {"400 to 700 nm": 14, "700 to 1350 nm": 6.6}, "mean_interband_ε2_from_800_to_2500_nm": 26}, "structure": {"cell": {"a": 4.296, "b": 10.48, "c": 14.302}, "sites": [["Y", "4c", 0, 0.1409, 0.25], ["Y", "8f", 0, 0.415, 0.1099], ["Ir", "8f", 0, 0.2998, 0.6019], ["Ge", "4c", 0, 0.8411, 0.25], ["Ge", "8f", 0, 0.1254, 0.0355]], "relaxed_in": "r²SCAN", "starting_structure": "a calculated one from the Materials Cloud three-dimensional crystals database, as copied in the data set Massive Atomic Diversity"}, "ground_state": {"method": "r²SCAN", "program": "dft", "energy_above_hull_meV_per_atom": 0, "magnetic_order": "none"}, "notes_on_the_results": {"notes": ["The free electrons' plasma energy is 3.02 eV (4.0 along a, 2.4 along b and 2.4 along c). The plasmon is given for light polarised along a, where the crystal conducts best. That polarisation's ε₁ first rises through zero at 1.55 eV, but with an ε₂ of 16 that is too damped to count as a plasmon. The lowest zero that is sharp, or has little loss, is the plasmon at 16.63 eV.", "For light polarised along a, the ε₂ of the transitions between bands is already over 1 at 0.3 eV, the lowest energy that is looked at, so no onset is given. A clear window, in which it stays under 1 just above the plasmon, is looked for only where the plasmon lies under 5 eV.", "At 633 nm, depending on the polarisation, it reflects 47% along a, 39% along b and 49% along c, a contrast of 10 points.", "The absorption of a small sphere of it in water has no strong, clear peak between 0.5 and 5 eV, but rises to 48 μm² per μm³ by 5 eV. The sphere's plasmon needs ε₁ near −3.5 and a small ε₂.", "From 0.35 eV to 1.57 eV, ε₁ is negative for one polarisation and positive for another, and that is the widest of several such stretches. But to count as hyperbolic it has to be larger in size than ε₂ in both, and no such range is 0.05 eV wide. Within that stretch it comes nearest at 0.52 eV, where ε is −36 + 51i along a, 17 + 46i along b and −0.52 + 38i along c."]}, "run_times": {"this_property": ["r²SCAN single point with independent-particle optics (16 atoms, 240 k-points, 143 empty bands): 34 min on 16 vCPUs (AMD EPYC)."]}}